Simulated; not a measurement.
{"formula": "MnH2Cl4", "space_group": "C2/m", "property": "orbital make-up of the electronic states", "method": {"name": "r²SCAN+U+rVV10 (U = 1.7 eV on Mn), with Löwdin's projections of the states", "program": "our DFT code", "known_error": "In our tests on eleven compounds of Cr to Ni, VASP's U, which acts on other orbitals than our DFT code's, gave the d states 1 to 9 points more of the valence edge, in one made the lowest empty state another band's, and moved the d states' centre up by up to 0.4 eV and the anion's p down by up to 0.6 in the five where those were compared, while another choice of orbitals often changes a share by 10 to 60% of itself."}, "notes": ["Our DFT code projects the states on free atoms' orbitals, made orthogonal by Löwdin's method, and our own script averages over energy, so counts and shares are approximate.", "A shell's centre is the mean energy of the middle 80% of its filled states, over all its element's atoms, and its marks are the means around their 10% and 90% points. Its count includes its share of the bonds, so a formally empty shell has one too.", "Energies are from the valence-band top, and states are counted down to −12 eV, or −17 for Cl 3p. A shell may have gaps between its marks, so its centre is a mean and needn't be a level. Weight in a distant band can pull a mark far out, and the centre too.", "The U lowers the filled states of the shell that it acts on and raises the empty ones, so these figures depend on its size.", "The shares of the highest filled and the lowest empty state are means over any states that are degenerate with them. Those within 0.3 eV can differ, since a flatter band nearby can outweigh that state.", "The rest of the states lies in shells that aren't named, such as most elements' outer s, or in no orbital, as between the atoms. Most metals' empty p shells aren't projected on, so their neighbours' counts and shares take in part of that weight.", "The remaining notes are on the crystal's structure and ground state.", "In our tests on five chlorides and bromides, the gap in r²SCAN with a U was up to 1.5 eV too narrow.", "r²SCAN+U+rVV10 can choose the wrong magnetic order, or give one to a crystal that really has none."], "caution": "The crystal's structure or ground state is in some doubt; see the notes after the results.", "values": {"filled_shells": {"Mn 3d": {"electrons_per_atom": 5.2, "centre_eV": -3.03, "lower_mark_eV": -4.3, "upper_mark_eV": -0.9}, "H 1s": {"electrons_per_atom": 0.4, "centre_eV": -6.28, "lower_mark_eV": -6.5, "upper_mark_eV": -5.7}, "Cl 3p": {"electrons_per_atom": 5.5, "centre_eV": -2.81, "lower_mark_eV": -5.6, "upper_mark_eV": -1.3}}, "shares_within_0.3_eV_of_the_valence_band_top_percent": {"Cl 3p": 66, "Mn 3d": 33, "the rest": 1}, "shares_within_0.3_eV_of_the_conduction_band_bottom_percent": {"Mn 3d": 83, "H 1s": 4, "Cl 3p": 4, "the rest": 9}, "shares_of_the_highest_filled_state_percent": {"Cl 3p": 67, "Mn 3d": 32}, "shares_of_the_lowest_empty_state_percent": {"Mn 3d": 80, "H 1s": 5, "Cl 3p": 4, "the rest": 11}}, "structure": {"cell": {"a": 11.621, "b": 3.688, "c": 6.47, "beta": 94.22}, "sites": [["Mn", "2a", 0, 0, 0], ["H", "4i", 0.2294, 0, 0.2711], ["Cl", "4i", 0.129, 0, 0.3563], ["Cl", "4i", 0.3804, 0, 0.1324]], "relaxed_in": "r²SCAN+U+rVV10 (U = 1.7 eV on Mn)", "starting_structure": "a calculated one from the Alexandria database"}, "ground_state": {"method": "r²SCAN+U+rVV10", "program": "our DFT code", "energy_above_hull_meV_per_atom": 24, "magnetic_order": "antiferromagnetic", "kind_of_order_is_decided_in_this_method": false}, "notes_on_the_results": {"notes": ["The remaining notes are on the crystal's structure and ground state.", "The crystal's relaxation moved far from the starting structure.", "The crystal's relaxation began in space group P-1 with 7 atoms in the primitive cell, and ended within 0.03 Å of the higher symmetry of space group C2/m.", "The magnetic order is undecided, since the lowest states are too close to rank with confidence.", "The gap depends on the order: in r²SCAN+U+rVV10 and on the same k-points, another state, with a net moment of 5.0 μB per formula unit, has a gap that is 0.17 eV narrower."]}, "run_times": {"this_property": ["Our DFT code, r²SCAN+U+rVV10 single point with density of states (14 atoms, 63 k-points, 784-point k-mesh for the density of states, spin-polarised): 2.8 min on 16 vCPUs (Intel Xeon)."]}}